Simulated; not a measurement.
{"reaction": "BBr3 → BBr2 + Br", "what": "Loss of Br from boron tribromide as a radical, in the gas", "about": "Each species is calculated as one uncharged molecule in vacuum, in its lowest form found, whatever its form in a real solid, liquid or vapour. Molecules are chosen to fill series, and some have never been made.", "series": ["Loss of Br from MBr3 as a radical, in the gas", "Loss of X from BX3 as a radical, in the gas", "Loss of Br from BBrZ2 as a radical, in the gas", "Loss of Br from BBrₙH₃₋ₙ as a radical, in the gas", "Loss of Br from BBrₙ as a radical, in the gas"], "method": {"program": "The DFT code, in Gaussian basis sets, with all electrons and scalar relativity (X2C).", "structures": "Shapes, conformers and spins were searched with the learned potential OrbMol-v2. The lowest few of each spin were then relaxed in PBE0-D3(BJ), which also gave the harmonic vibrations. That used x2c-TZVPPall on C and H, and the energies' basis on other atoms.", "energies": "Single points on those structures, each with a search for lower electronic states, in x2c-TZVPPall (quadruple zeta from K on) with added diffuse functions, and with no counterpoise correction. Open shells are unrestricted, and so is a singlet where that lowers it. Each species has the spin that is lowest in ωB97M-V, which is the main method. ωB97M(2) is a double hybrid.", "CCSD(T)": "On restricted Hartree–Fock orbitals, in x2c-TZVPPall, plus MP2's change on going to x2c-QZVPPall with added diffuse functions. Hf to Hg instead have cc-pwCVTZ-PP and cc-pwCVQZ-PP, with core potentials. The valence is correlated, with any shells just under it, and the rest is frozen. It isn't extrapolated to a complete basis.", "thermal_terms": "An ideal gas at 1 bar, of rigid rotors with PBE0-D3(BJ)'s unscaled harmonic vibrations. The entropy of modes under about 100 cm⁻¹ is damped by Grimme's formula. Only one conformer counts, so entropies and free energies of floppy molecules are rough. All the methods share these terms, and the spin–orbit shift.", "charges_and_bond_orders": "Intrinsic charges and spin populations come from the DFT code's own form of intrinsic atomic orbitals, and bond orders are Wiberg–Mayer indices in similar orbitals.", "spin_orbit_coupling": "Only degenerate radicals' first-order lowering is counted, from their PBE0 orbitals, or for a free atom from the DFT code's built-in PBE atom."}, "check_against_measurements": "This reaction counts as unchecked, as the check had too few cases like it. On 36 measured main-group bond enthalpies (nearly all to H, halogens or alkyls, and none of them to Ga or In), ωB97M-V is off by a mean of 10 kJ/mol (3.1%), and passes the marks that were set beforehand.", "check_of_the_search": "Of 139 random reactions that were searched again, with 2.5 times the effort and other random starts, 0 of 263 species and 2 of 32 saddles came out over 4 kJ/mol lower. The largest fall in a barrier was 41 kJ/mol (13%). The reaction enthalpies moved by a mean of 0.1 kJ/mol (0.04%). That leaves out 1 whose repeat hadn't ended.", "products_less_reactants": {"enthalpy_at_298_K_kJ_per_mol": {"ωB97M-V": 410.6, "PBE0-D3(BJ)": 405.6, "r²SCAN-D4": 397.9, "ωB97M(2)": 415.6, "CCSD(T)": 409.3}, "agreement": "The 5 values agree on its sign. They span 18 kJ/mol, or 4% of ωB97M-V's.", "its_parts_kJ_per_mol": {"ωB97M-V electronic energy": 429.6, "spin–orbit shift": -15.4, "PBE0-D3(BJ) zero-point energy": -6.2, "heating to 298 K": 2.7}, "PBE0-D3(BJ)_entropy_at_298_K_J_per_mol_K": 144, "ωB97M-V_Gibbs_energy_at_1_bar_kJ_per_mol": {"298 K": 368, "500 K": 338, "700 K": 309}, "D3(BJ)_dispersion's_part_of_PBE0's_value_kJ_per_mol": 6.5}, "the_broken_bond_in_PBE0-D3(BJ)": {"ligand": "Br", "distances_Å": {"B–Br": 1.894}, "bond_order": 1.24, "relaxed_force_constant_N_per_m": 291, "ligand's_intrinsic_charge_e": 0.02, "ligand's_Bader_charge_e": -0.56, "electronic_energy_to_part_the_unrelaxed_fragments_kJ_per_mol": 426, "their_relaxation_afterwards_kJ_per_mol": {"the rest": -3, "the ligand": 0}}, "ceilings_on_the_rate": {"method": "A rough ceiling, as no path was searched: the equilibrium constant, times the rate at which the two products would rejoin if every collision of hard spheres 5 Å across did so, and at most kT/h. A barrier to rejoining, a change of spin or the need to line up makes the real rate lower, perhaps by powers of ten. It's the forward rate alone, in the high-pressure limit, so a small molecule at a reactor's pressure can be far slower, and a surface far faster. The rates aren't checked against measurements, and an error of 10 kJ/mol changes one 8-fold at 300 °C. The methods share their entropies, whose error can be tenfold too, and isn't in the spread.", "200 °C": {"log10_of_the_rate_per_s": {"ωB97M-V": -28.1, "PBE0-D3(BJ)": -27.5, "r²SCAN-D4": -26.7, "ωB97M(2)": -28.6, "CCSD(T)": -27.9}, "spread_across_methods_in_powers_of_ten": 1.9, "in_ωB97M-V": {"set_by": "the products' parting", "ΔH_kJ_per_mol": 411, "log10_of_the_prefactor_of_exp(−ΔH/RT)_per_s": 17.3}}, "300 °C": {"log10_of_the_rate_per_s": {"ωB97M-V": -20.2, "PBE0-D3(BJ)": -19.7, "r²SCAN-D4": -19.0, "ωB97M(2)": -20.6, "CCSD(T)": -20.1}, "spread_across_methods_in_powers_of_ten": 1.6, "in_ωB97M-V": {"set_by": "the products' parting", "ΔH_kJ_per_mol": 410, "log10_of_the_prefactor_of_exp(−ΔH/RT)_per_s": 17.2}}, "400 °C": {"log10_of_the_rate_per_s": {"ωB97M-V": -14.6, "PBE0-D3(BJ)": -14.3, "r²SCAN-D4": -13.7, "ωB97M(2)": -15.0, "CCSD(T)": -14.5}, "spread_across_methods_in_powers_of_ten": 1.4, "in_ωB97M-V": {"set_by": "the products' parting", "ΔH_kJ_per_mol": 410, "log10_of_the_prefactor_of_exp(−ΔH/RT)_per_s": 17.2}}}, "species": [{"species": "BBr3", "name": "boron tribromide", "formula": "BBr3", "spin": "singlet", "starts_relaxed": {"by the learned potential": 16, "by DFT, until clearly higher": 3}, "in_PBE0-D3(BJ)": {"bonds_to_the_centre": [{"ligand": "Br", "count": 3, "distances_Å": {"B–Br": 1.894}, "bond_order": 1.24, "relaxed_force_constant_N_per_m": 291, "ligand's_intrinsic_charge_e": 0.02}], "angles_degrees": {"Br–B–Br": [120]}, "centre's_charge_e": {"intrinsic": -0.05, "Bader": 1.67}, "dipole_moment_D": 0.0, "highest_filled_level_eV": -8.27, "orbital_gap_eV": 6.2, "zero_point_energy_kJ_per_mol": 15.8, "entropy_at_298_K_J_per_mol_K": 324, "strongest_harmonic_infrared_bands_[cm⁻¹,km/mol]": [[834, 570]], "atoms_Å": "B 0.000 0.000 0.000; Br 0.045 -1.893 -0.015; Br -1.156 0.911 1.192; Br 1.111 0.983 -1.178"}}, {"species": "BBr2", "name": "boron dibromide", "formula": "BBr2", "spin": "doublet", "⟨S²⟩_in_ωB97M-V": 0.753, "starts_relaxed": {"by the learned potential": 8, "by DFT, until clearly higher": 3}, "in_PBE0-D3(BJ)": {"bonds_to_the_centre": [{"ligand": "Br", "count": 2, "distances_Å": {"B–Br": 1.876}, "bond_order": 1.39, "relaxed_force_constant_N_per_m": 297, "ligand's_intrinsic_charge_e": 0.05}], "angles_degrees": {"Br–B–Br": [126]}, "centre's_charge_e": {"intrinsic": -0.1, "Bader": 1.17}, "centre's_intrinsic_spin_population": 0.86, "dipole_moment_D": 0.41, "highest_filled_level_eV": -6.3, "orbital_gap_eV": 4.06, "zero_point_energy_kJ_per_mol": 9.6, "entropy_at_298_K_J_per_mol_K": 293, "strongest_harmonic_infrared_bands_[cm⁻¹,km/mol]": [[560, 8], [865, 348]], "atoms_Å": "B 0.000 0.000 0.000; Br 0.801 0.475 -1.629; Br 0.722 -1.148 1.296"}}, {"species": "Br", "name": "bromine atom", "formula": "Br", "smiles": "[Br]", "spin": "doublet", "⟨S²⟩_in_ωB97M-V": 0.752}], "run_times": ["search over shapes, conformers and spins, with the learned potential OrbMol-v2, 2 runs (3 to 4 atoms): 11 to 16 s each on 4 vCPUs (AMD EPYC).", "PBE0-D3(BJ) relaxations and vibrations, in the DFT code, 3 runs (1 to 4 atoms): 7 to 361 s each on 4 vCPUs (AMD EPYC, Intel Xeon).", "single points in four functionals, with PBE0's charges and bond orders, in the DFT code, 3 runs (1 to 4 atoms): 12 to 73 s each on 4 vCPUs (AMD EPYC, Intel Xeon).", "CCSD(T) in a triple-zeta basis, and MP2 in a quadruple-zeta one, in the DFT code, 2 runs (3 to 4 atoms): 23 to 27 s each on 8 vCPUs (AMD EPYC).", "CCSD(T) in a triple-zeta basis, and MP2 in a quadruple-zeta one, in the DFT code (1 atoms): 4 s on 4 vCPUs (AMD EPYC).", "PBE0-D3(BJ) single points of the two unrelaxed fragments, in the DFT code (3 atoms): 9 s on 4 vCPUs (AMD EPYC)."]}